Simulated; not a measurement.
{"formula": "Rh3Si2", "space_group": "P-3m1", "property": "Bader charges", "method": {"name": "r²SCAN, with Bader's analysis of the density", "program": "our DFT code", "known_error": "In our tests on over 100 crystals, our DFT code's and VASP's mean charges of an element differed by 0.01 e in the median, and by about 0.3 e at most, in perchlorates, where our DFT code's match a calculation with all the electrons."}, "notes": ["Sites are numbered by element in the order of the structure's list, and are given only where an element's atoms differ by 0.05 e or more.", "A Bader charge is not an oxidation state: in a salt it's usually smaller, and in an alloy it also counts how the atoms share the space.", "Our own script averages the atoms' charges, and gives any maximum of the density on a bond between two like atoms of a non-metal or metalloid to those atoms.", "Electrons between the atoms, as in an electride, count as an atom's unless the density has a maximum there."], "values": {"mean_charges_e": {"Rh": -0.7, "Si": 1.05}, "charges_of_unlike_sites_e": {"Rh1": -0.64, "Rh2": -0.73}, "mean_basin_volumes_Å3": {"Rh": 16.7, "Si": 9.4}}, "structure": {"cell": {"a": 3.97, "c": 5.048}, "sites": [["Rh", "1a", 0, 0, 0], ["Rh", "2d", "1/3", "2/3", 0.3261], ["Si", "2d", "1/3", "2/3", 0.8015]], "relaxed_in": "r²SCAN", "starting_structure": "a calculated one from the Materials Project"}, "ground_state": {"method": "r²SCAN", "program": "our DFT code", "energy_above_hull_meV_per_atom": 0, "magnetic_order": "none"}, "run_times": {"this_property": ["Our DFT code, r²SCAN single point with Bader charges (5 atoms, 1,470 k-points): 19 s on 4 vCPUs (AMD EPYC)."]}}